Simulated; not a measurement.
{"film": "amorphous In–Ga–Zn oxide (In:Ga:Zn = 1:3:6)", "defect": "one F in place of an O", "series": "F atoms in place of O in amorphous In–Ga–Zn oxide (In:Ga:Zn = 1:3:6), from site to site", "method": "Plane-wave PAW DFT in our DFT code, at the one k-point (¼, ¼, ¼) and at the film's own fixed lattice. r²SCAN found the structures, with the middle of a smooth cutoff at 330 eV in the searches and then at 540 eV. HSE06, DD-PBE0 and HISS are single points at those structures, at 510 eV. DD-PBE0 has 1/ε∞ = 0.288 of exact exchange, by the film's calculated ε∞, and HISS is a double range-separated hybrid. An even number of electrons was relaxed without spin, and then tested for a lower magnetic state in r²SCAN, but not in the hybrids. \"HSE06, relaxed\" is no single point, but has each structure converged again in HSE06. At each charge DFT relaxed starting structures about the site. Where a first round of those gave a form of the wanted sort, with an even number of electrons, a learned potential proposed more. The lowest form of that sort was taken, which needn't be the lowest in the cell. Where hops were searched, it then settled, step by step, into any lower minimum that it reaches with its charge kept, either over less than 0.2 eV or, if that minimum is no hop away, by a way no higher than its lowest hop. The film wasn't annealed about it. At +1 it's the ion F⁻ at the chosen O's site, or within 2.5 Å of it. At −1, r²SCAN searched for a form that traps two further electrons on metals, of which one lies within 4.2 Å of that site or of the ion. Where there is none, or the level (+1/−1) lies over the conduction edge, it's a shallow donor as far as this search shows, and any such trap is at most metastable. Its starts had the ion at or beside its site, so that form and level are for an ion that has had no time to diffuse away. Parting into a neutral vacancy and a distant ion is often lower, and is estimated apart, where both were calculated. That adds the vacancy's formation energy to that of the added ion that is its cell's lowest in r²SCAN, with no interaction or barrier. Charge 0 wasn't searched, since all three traps of one electron that we tested gave it to the band in a larger cell. A formation energy has the Fermi level at the same method's conduction edge, counts F from ½F₂ and O from ½O₂ at rest, and has Kumagai and Oba's correction for a charge's images. A level (q/q′) is the Fermi level at which those charges' lowest forms tie. Unless they say otherwise, levels are counted from the same method's conduction edge in the perfect cell, with its atoms at rest, so a positive one is in the band. The valence edge is that cell's highest filled level, and a level under it means that the holes would rather be in the band. Two charges' forms may lie at different places, and what is calculated from both then includes the energy of that move. The edges are from a 2×2×2 mesh through Γ. Electrons that spread over more than a quarter of the atoms are the band's, and give no value. Atoms' charges and spins, lengths and harmonic wavenumbers are r²SCAN's, the last with all but the defect's own atoms held. A free energy adds the ideal gases, those atoms' modes and an O₂'s spin states, less the chosen O's three modes for each O of the film that those atoms include or replace, and no other change in the film's vibrations or edges. To see whether the glass itself had relaxed, each of r²SCAN's forms was undone and relaxed, which can miss a gain. A form one hop away wasn't, and may include one. It's the end of a hop that was recorded, and others may end lower. In, Ga and Zn count as bonded to O, F or N within 2.65, 2.35 and 2.5 Å, and to Cl within 0.35 more. Two anions are bonded within 2.1 Å, or 2.3 with Cl. A metal's count of O leaves out an added O₂. Its bond to O is broken or made if it passes that length by 0.15 Å on both sides. Coordinates are in Å from the middle of the defect's anions, or from the O that has most of a lone hole, as are a form's distances to the chosen site and to other forms. The film's change leaves out any atom that is added or taken out, with its bonds.", "film's_making": "The film is modelled by 8 cubic, periodic and stoichiometric cells of 154 atoms, with no surface and no hydrogen of their own. A learned potential cooled each from a melt, at 10 K/ps from 1,900 to 700 K, at no pressure. r²SCAN relaxed the cells to zero pressure, though a cube keeps a shear stress of about 1 GPa, and aged them: it put a vacancy (neutral, and +2) or a proton at each O, or a hydride beside each metal atom, relaxed, undid that and relaxed again, and kept any form that was over 0.04 eV lower with no O–O or metal–metal bond. A wider search can still find lower ones. A sputtered or ALD film isn't made so, and its structure may differ.", "known_errors": "At 30 sites of ten such defects in three compositions, r²SCAN's search was repeated with up to twice the starts and other random shakes. Of their 55 forms, 51 kept their energy within 0.05 eV. The other four differed by 0.3 to 0.5 eV (20 to 35% of r²SCAN's mean gap), two each way, so a search can miss a lower form. The two that fell were among the five traps beside F or Cl, so the level (+1/−1) may well be too high, there by 0.15 eV. In cells four times as large, relaxed again in r²SCAN at the lower cutoff and with no new search, 55 formation energies moved by 0.13 eV, and 39 levels by 0.12 (root mean squares; both about 9% of that gap). Those of charged added O, of two holes and of two trapped electrons moved by up to 0.5. At the same structures, 16 r²SCAN levels differed in VASP by 0.04 eV, and 47 formation energies by 0.08 (root mean squares; 3 and 6% of that gap). From each method's conduction edge, 27 two-electron levels of added O, and of N, F or Cl in an O's place, lay on average 0.60 eV higher in r²SCAN than in the RPA with G₀W₀'s edge, and 0.42 higher in HSE06 (20 and 14% of G₀W₀'s gap). DD-PBE0's and HISS's differed from the RPA's by 2 and 4% of it (root mean squares).", "lab_check": "No energy or level of this defect in an amorphous film was compared with a measurement, so those and their trends with composition are unchecked. In crystals, the enthalpies of making ZnF₂ and GaF₃ from their metals' oxides and F₂, with O₂ given off, were compared with measured ones, at 298 K and with r²SCAN's harmonic modes. HSE06's were 2.5% off (0.05 eV for each F; a root mean square), within our bar of 0.2 eV, r²SCAN's and DD-PBE0's 3%, and HISS's 6%. In crystalline In₂O₃ and ZnO, r²SCAN's search found no form that traps further electrons. That agrees with measured films of In₂O₃ and (Mg,Zn)O, in which F is a shallow donor, though most of their F gives no carrier. HSE06's gap of amorphous InGaZnO₄ is 21% under measured ones, and DD-PBE0's and HISS's are 8 to 9% over.", "cell": {"atoms": "In7 Ga21 Zn42 O84", "side_Å": 12.48, "film's_density_g/cm³": 5.44}, "site": "cell 8, site 132 (GaZn3), an O that was chosen at random, apart from its cell's others", "that_O_in_the_perfect_film": {"its_metals_(and_how_many_O_each_has)": "Ga at 1.87 Å (4 O), Zn at 1.97 Å (4 O), Zn at 2.05 Å (4 O), Zn at 2.05 Å (4 O)", "Bader_charge_e": -1.31, "electron's_potential_energy_over_the_mean_at_O_eV": -0.29, "atoms_within_3.5_Å_of_it_xyz": "O 0.00 0.00 0.00; Ga 1.23 -0.73 1.21; Zn 0.16 1.95 -0.16; Zn -0.51 -1.18 -1.60; Zn -1.95 -0.30 0.58; O -1.57 -2.17 -0.22; O 2.67 -1.11 0.11; O -0.91 2.12 -1.79; O 0.43 -2.12 2.07; Zn 2.41 -0.71 -1.73; O -0.25 2.62 1.68; O 1.81 0.40 2.52; O -1.96 -0.07 2.44; O 1.84 0.94 -2.52; O -1.07 -0.19 -3.16; O 1.07 -1.97 -2.49; O -3.27 0.29 -0.76; O 2.03 2.84 -0.26"}, "cell's_gap_eV": {"r²SCAN": 1.4, "HSE06": 2.58, "DD-PBE0": 3.66, "HISS": 3.5, "HSE06, relaxed": 2.62}, "calculated_static_permittivity_in_the_correction": 11.7, "charges": [{"charge": "+1", "starting_structures": "26, of which 1 went to another place or bonding", "it_is": "a fluoride ion", "its_anions": [{"atom": "F", "its_metals_(and_how_many_O_each_has)": "Zn at 1.98 Å (3 O), Zn at 2.04 Å (3 O), Zn at 2.23 Å (4 O)", "Bader_charge_e": -0.79}], "from_the_chosen_site_Å": 0.34, "film's_change": {"furthest_move": "Ga by 1.08 Å", "move_over_0.5_Å": "1 Ga, 1 Zn and 4 O", "bonds_broken": "1 Zn–O", "bonds_made": "1 In–O, 1 Ga–O and 4 Zn–O"}, "atoms_within_3.5_Å_xyz": "F 0.00 0.00 0.00; Zn 0.48 1.92 -0.03; Zn -1.83 -0.29 0.87; Zn -0.65 -1.44 -1.57; O -1.46 -2.12 0.11; O -0.73 2.18 -1.58; O 2.81 -0.46 0.35; Zn 2.38 -0.70 -1.46; O 0.06 2.33 1.90; O 1.95 1.05 -2.14; O -0.91 -0.15 -2.98; O -3.07 0.34 -0.52; O 1.14 -2.00 -2.22; Ga 2.31 -1.15 1.94; O 0.80 -2.06 2.36; O -1.77 -0.10 2.72; Zn -2.24 1.09 -2.10", "its_own_atoms'_wavenumbers_cm⁻¹": [398, 264, 194], "formation_energy_eV": {"r²SCAN": -0.87, "HSE06": -0.62, "DD-PBE0": -0.18, "HISS": -0.23, "HSE06, relaxed": -0.59}, "of_which_the_images'_correction_in_r²SCAN_eV": 0.1, "to_add_for_a_free_energy_eV": {"against": "1 bar of F₂ and 0.2 bar of O₂"}}, {"charge": "−1", "starting_structures": "46, of which 31 shared their charge with a band, or had no bond to hold it", "it_is": "a fluoride ion, with two electrons trapped near it", "its_anions": [{"atom": "F", "its_metals_(and_how_many_O_each_has)": "Zn at 1.92 Å (2 O), Zn at 2.03 Å (3 O)", "Bader_charge_e": -0.79}], "trapped_electrons": {"of_the_highest_filled_level": "Zn with 3 O has 23% (and gains 0.57 e), Zn with 2 O has 23% (and gains 0.49 e)", "closest_of_those_metals": "Zn–Zn at 2.39 Å, against 3.18 in the perfect film"}, "from_the_chosen_site_Å": 3.24, "film's_change": {"furthest_move": "O by 1.56 Å", "move_over_0.5_Å": "8 O, 1 Ga and 6 Zn", "bonds_broken": "1 In–O and 5 Zn–O", "bonds_made": "1 In–O, 2 Ga–O and 8 Zn–O"}, "atoms_within_3.5_Å_xyz": "F 0.00 0.00 0.00; Zn 1.17 0.01 -1.52; Zn 0.79 1.46 1.15; O 1.75 0.07 2.02; Zn 0.97 -1.67 1.92; O -2.25 0.56 1.52; O -0.44 0.21 -2.76; O 1.23 -2.10 -1.80; Ga -2.34 -1.24 1.73; Zn -3.02 1.12 -0.09; O -0.09 3.16 0.80; O -2.20 -2.40 0.30; O -0.88 -1.91 2.62; O 2.54 2.31 0.51", "its_own_atoms'_wavenumbers_cm⁻¹": [399, 298, 140], "trapped_electrons'_Kohn–Sham_level_from_the_conduction_edge_eV": {"r²SCAN": -0.42, "HSE06": -1.03, "DD-PBE0": -1.97, "HISS": -1.51, "HSE06, relaxed": -1.1}, "formation_energy_eV": {"r²SCAN": 1.01, "HSE06": 0.83, "DD-PBE0": 0.38, "HISS": 0.61, "HSE06, relaxed": 0.8}, "of_which_the_images'_correction_in_r²SCAN_eV": 0.11, "to_add_for_a_free_energy_eV": {"against": "1 bar of F₂ and 0.2 bar of O₂"}}], "between_the_charges'_forms_in_r²SCAN_Å": {"+1 and −1": 3.2}, "levels_from_the_conduction_edge_eV": {"(+1/−1)": {"r²SCAN": 0.94, "HSE06": 0.72, "DD-PBE0": 0.28, "HISS": 0.42, "HSE06, relaxed": 0.7}}, "stablest_of_these_charges_at_the_conduction_edge,_before_any_hop": {"r²SCAN": "+1", "HSE06": "+1", "DD-PBE0": "+1", "HISS": "+1", "HSE06, relaxed": "+1"}, "those_methods_agree_on_it": true, "formation_energy_of_this_site's_bare_vacancy,_before_any_settling_elsewhere,_by_charge_eV": {"+2": {"r²SCAN": 3.74, "HSE06": 4.07, "DD-PBE0": 5.03, "HISS": 5.19, "HSE06, relaxed": 4.1}, "0": {"r²SCAN": 4.11, "HSE06": 3.96, "DD-PBE0": 4.06, "HISS": 4.47, "HSE06, relaxed": 3.96}}, "energy_of_filling_it_from_½F₂,_with_electrons_at_the_conduction_edge_eV": {"from charge 0 to +1": {"r²SCAN": -4.98, "HSE06": -4.58, "DD-PBE0": -4.25, "HISS": -4.7, "HSE06, relaxed": -4.55}, "from charge +2 to +1": {"r²SCAN": -4.61, "HSE06": -4.68, "DD-PBE0": -5.22, "HISS": -5.42, "HSE06, relaxed": -4.69}}, "if_it_parts_into_that_vacancy_and_a_distant_ion": {"added_ions_compared_in_this_cell": 2, "formation_energy_of_the_lowest_at_−1_eV": {"r²SCAN": -3.6, "HSE06": -3.62, "DD-PBE0": -4.14, "HISS": -4.26, "HSE06, relaxed": -3.64}, "its_sum_with_the_neutral_vacancy's_eV": {"r²SCAN": 0.5, "HSE06": 0.34, "DD-PBE0": -0.07, "HISS": 0.21, "HSE06, relaxed": 0.32}, "that_sum_over_the_searched_form_at_−1_eV": {"r²SCAN": -0.51, "HSE06": -0.49, "DD-PBE0": -0.45, "HISS": -0.4, "HSE06, relaxed": -0.48}, "level_(+1/−1)_with_that_sum,_from_the_conduction_edge_eV": {"r²SCAN": 0.69, "HSE06": 0.48, "DD-PBE0": 0.06, "HISS": 0.22, "HSE06, relaxed": 0.46}}, "notes": ["At charge −1, in r²SCAN, the highest filled level lies within 0.55 eV of the conduction edge, so in a larger cell the band may take its electrons.", "At charge −1 the ion lies 3.2 Å from its site, so that form may be better seen as an added ion near a neutral vacancy.", "At charge +1, the film doesn't go back once the defect is undone, but in r²SCAN stays 0.30 eV over where it began.", "At charge −1, the film doesn't go back once the defect is undone, but in r²SCAN stays 1.14 eV over where it began.", "In r²SCAN, HSE06, DD-PBE0, HISS and relaxed HSE06 it's a shallow donor here, unless the ion can leave its site behind, and this form at −1 is at most metastable."], "note_on_the_runs": "A run of rough relaxations has up to four, with the time of all and the steps of the longest.", "run_times": ["rough r²SCAN relaxations of a search, in our DFT code, 36 runs (154 atoms): 102 to 1,930 s each on 4 vCPUs (AMD EPYC, Intel Xeon).", "relaxations with a learned potential, and not DFT (154 atoms): 5 s on one shared H100.", "r²SCAN relaxation and single point, in our DFT code, 4 runs (154 atoms): 270 to 471 s each on 8 vCPUs (AMD EPYC, Intel Xeon).", "single points in HSE06, DD-PBE0, HISS, with the search for lower states, in our DFT code, 2 runs (154 atoms): 40 to 49 s each on one H100.", "HSE06 relaxation and single point, in our DFT code, 2 runs (154 atoms): 22 to 26 s each on one H100.", "r²SCAN force constants by finite differences, in our DFT code, 3 runs (154 atoms): 172 to 298 s each on 8 vCPUs (AMD EPYC).", "the molecule F₂ in each method, with its modes, in our DFT code (2 atoms): 238 s on 8 vCPUs (AMD EPYC 9755).", "the molecule O₂ in each method, in our DFT code (2 atoms): 270 s on 8 vCPUs (AMD EPYC).", "rough r²SCAN relaxations of a search, in our DFT code (154 atoms): 61 s on 8 vCPUs (AMD EPYC).", "r²SCAN relaxation and single point, in our DFT code (154 atoms): 11 s on one H200.", "single points in HSE06, DD-PBE0, HISS, with the search for lower states, in our DFT code (154 atoms): 34 s on one H200.", "HSE06 relaxation and single point, in our DFT code (154 atoms): 21 s on one H200.", "single points in r²SCAN, HSE06, DD-PBE0, HISS, with the search for lower states, in our DFT code (154 atoms): 93 s on one H200.", "single points in HSE06, with the search for lower states, in our DFT code (154 atoms): 31 s on one H200."]}